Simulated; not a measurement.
{"formula": "TaNb2Mn", "space_group": "P4/mmm", "property": "electric field gradients and quadrupole couplings", "method": {"name": "r²SCAN", "program": "dft", "known_error": "In our tests on 74 crystals, none a known magnet or with a U, 83 quadrupole couplings lay typically 10% from the measured ones, but small ones can be far off, and in four salts with nearly degenerate d orbitals Fe's Mössbauer splittings were mostly 1.6 to 3 times too large."}, "notes": ["Spin–orbit coupling is left out, which can move the gradients at and beside Ta. In our tests it moved some heavy elements' by next to nothing, and Bi's in Bi₂Se₃ by over half.", "The gradients are those of the magnetic state, whose order, uneven filling of the orbitals or slight distortion can give a site a gradient or an asymmetry that the structure's symmetry forbids.", "The remaining notes are on the crystal's structure and ground state.", "r²SCAN can give a metal moments that are too large, or that the real one lacks, and can choose the wrong order."], "caution": "Some of these results are doubtful; see the notes after them.", "values": {"sites": null}, "structure": {"cell": {"a": 3.234, "c": 6.424}, "sites": [["Ta", "1a", 0, 0, 0], ["Nb", "2h", 0.5, 0.5, 0.259], ["Mn", "1b", 0, 0, 0.5]], "relaxed_in": "r²SCAN", "starting_structure": "a calculated one from the Alexandria database"}, "ground_state": {"method": "r²SCAN", "program": "dft", "energy_above_hull_meV_per_atom": 119, "magnetic_order": "antiferromagnetic"}, "notes_on_the_results": {"notes": ["The gradients are for atoms at rest. Vzz is the tensor's principal value of largest size, in 10²¹ V/m², and η its asymmetry. C_Q is the size of eQVzz/h, for ⁹³Nb, which has spin 9/2 and Q = −320 mb (Stone, IAEA, INDC(NDS)-0833, 2021). None is given as a value, since a gradient at Nb didn't settle.", "The gradient at Nb didn't settle, since its Vzz of about +0.15 changes by 0.05 on a coarser mesh of k-points.", "Vzz at other sites: Ta +12.6, Mn −1.99.", "At another element's site that isn't called unsure, a coarser mesh of k-points may change the gradient by up to a quarter, or by 0.04 × 10²¹ V/m² where it is small."]}, "run_times": {"this_property": ["r²SCAN single point with electric field gradients, 2 runs (8 atoms, spin-polarised): 24 s (1,452 k-points) and 38 s (2,888 k-points) on 16 vCPUs (Intel Xeon)."]}}